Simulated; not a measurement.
{"formula": "NaGdGeO4", "space_group": "Pnma", "property": "band gap and magnetic moments under pressure", "method": {"name": "r²SCAN, from cells of slightly less and more volume with the shape and atoms relaxed, at 0 K", "program": "dft", "known_error": "In our tests of r²SCAN on nine mostly stiff crystals without moments, the gap's dE/d ln V was on average 1.0 eV from the measured one and its dE/dP 7 meV per GPa, though a soft crystal's error per GPa can be many times that, and those tests say nothing of a magnet's slopes."}, "notes": ["The remaining notes are on the crystal's structure and ground state.", "The gap in r²SCAN is typically 20 to 30% too narrow, by our tests.", "r²SCAN can choose the wrong magnetic order, or give one to a crystal that really has none."], "caution": "The crystal's structure or ground state is in some doubt; see the notes after the results.", "structure": {"cell": {"a": 11.53, "b": 6.533, "c": 5.291}, "sites": [["Na", "4a", 0, 0, 0], ["Gd", "4c", 0.2218, 0.25, 0.4998], ["Ge", "4c", 0.4047, 0.25, 0.0596], ["O", "4c", 0.0452, 0.25, 0.3179], ["O", "4c", 0.3922, 0.25, 0.7337], ["O", "8d", 0.1707, 0.5442, 0.7099]], "relaxed_in": "r²SCAN", "starting_structure": "a calculated one from the Materials Project"}, "values": {"gap_slope_with_pressure_meV_per_GPa": 35.3, "gap_slope_with_log_volume_eV": -3.23, "least_direct_gap_slope_with_log_volume_eV": -2.89, "log_moment_slope_with_log_volume": 0.02, "hydrostatic_bulk_modulus_GPa": 91.5}, "ground_state": {"method": "r²SCAN", "program": "dft", "energy_above_hull_meV_per_atom": 0, "band_gap_eV": 4.28, "magnetic_order": "antiferromagnetic", "kind_of_order_is_decided_in_this_method": false}, "notes_on_the_results": {"notes": ["With 2% less and more volume (steps of 0.02 in ln V), and the shape and atoms relaxed, in the same magnetic order, the pressure changes by +1.90 and −1.76 GPa, which is a bulk modulus of 91.5 GPa. Each 1% of volume changes a by 0.30%, b by 0.36% and c by 0.34%.", "The r²SCAN gap changes by +64 meV when squeezed and by −65 meV when stretched, so dE/d ln V is −3.23 eV and dE/dP is 35.3 meV per GPa.", "The least direct gap changes by +56 meV when squeezed and by −60 meV when stretched, so its dE/d ln V is −2.89 eV and its dE/dP is 31.6 meV per GPa.", "The integral of the spin density's size, which is 1.01 μB per atom, changes by −0.04% when squeezed and by +0.04% when stretched, so d ln m/d ln V is 0.02.", "The remaining notes are on the crystal's structure and ground state.", "The magnetic order is undecided, since the lowest states are too close to rank with confidence.", "The gap depends on the order: in r²SCAN and on the same k-points, another state, with a net moment of 3.5 μB per formula unit, has a gap that is 0.08 eV narrower."]}, "run_times": {"this_property": ["r²SCAN relaxation in a fixed cell, 6 runs (28 atoms, 108 k-points, spin-polarised): from 57 s (2 steps) to 2.0 min (5 steps) on 16 vCPUs (AMD EPYC), summing to 8.7 min.", "r²SCAN single point with band energies, 3 runs (28 atoms, 108 k-points, bands at 28 k-points, spin-polarised): 40 to 49 s each on 16 vCPUs (AMD EPYC), summing to 2.2 min.", "Together these used 2.9 vCPU-hours."]}}